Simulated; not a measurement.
{"step": "ScCl3* → ScCl2* + Cl*", "covered_by": "Cl*, 10 in the cell, or 8.6 a nm²", "face": "Al₃Sc(111)", "about": "Part of a network of reactions for the thermal atomic layer deposition of Al3Sc on itself. The slab was cut from the crystal at rev-vdW-DF2's lattice (a = 4.094 Å), and is 7.3 Å thick, with its lowest 50% of atoms held and Al and Sc outermost. In rev-vdW-DF2 it had the lowest surface energy of 9 endings of 5 low-index faces that aren't polar, each in its smallest cell, at chemical potentials midway between those of the film's equilibria with its two neighbouring solids. In rev-vdW-DF2's tests of this slab with Cl, CO and an adatom, a finer k-mesh than the energies' moved an energy of adsorption by up to 0.03 eV (2.3%), a wider cell (where the site was the same) by 0.04 eV (2.8%), and more held layers by 0.11 eV (7.6%), where the percentages are of those energies' mean size.", "method": "Plane-wave PAW DFT in our DFT code. rev-vdW-DF2 made the structures and vibrations, from starts that learned potentials proposed, and r²SCAN+rVV10, optB88-vdW and RPBE are single points on those structures. optB88-vdW is close kin to rev-vdW-DF2, so their agreement shows little. RPBE has no dispersion, so it binds large fragments too weakly, to the slab and to each other. A star marks what is adsorbed. Energies are electronic, with no zero-point energy unless they say so. PET-MAD ran with D3 dispersion. The slab is Al48Sc16, with its lowest 32 atoms held, in a cell of 1.16 nm² by 22.5 Å, with a dipole correction. Its k-mesh is 2×2 shifted for structures and 3×3 shifted for energies, which are extrapolated from a Gaussian smearing of 0.2 eV. Each energy had a search for lower electronic states. rev-vdW-DF2's also tested for a magnet, and the other methods have spin only where it found one. In a bond or a structure the slab's atoms are marked (s) and the layer's (l), and z is from the slab's highest atom under the layer alone. Atoms count as bonded within 1.22 times the sum of their covalent radii plus 0.1 Å, and hollows of different stacking aren't told apart. Wavenumbers are with the slab held still, so by the reduced mass the stretch of a bond to one of its atoms is too low, by up to about half where that atom is much the lighter. The layer is held still too, so the stretch of a heavy atom's bond to one of its light atoms can be several times too low. The layer's copies are spectators, and whatever the equation names is added to them. Every structure has that same count, which stay whole on the slab but are arranged anew, and its energy is taken against the layer alone, as its own search arranged it, which needn't be the lowest way. What is added can squeeze the spectators into the rest of a small cell, which can cost more than on a wide face at this coverage. Only a metal atom that is added, bare or in a complex, may bond to spectators, and not if one of its ligands is their like. Any other bond to one counts as another species, and so as another step. Whether such a layer would form, or last at a process's temperature, isn't tested here. Each reactant and product is at its lowest found, in a cell of its own with the whole layer. But ScCl3* was sought by landing the free molecule, so a lower form may lie behind a barrier. A path may pass through such a form, and the values still count from the given one.", "the_layer_alone_in_rev-vdW-DF2": {"copies_by_their_bonds": {"Cl to 1 Al and 1 Sc": 10}}, "search": "The learned potential PET-MAD began 36 scans and 80 guesses with the bonds half made, tried tops in 64 further arrangements of the spectators, and refined the lowest.", "known_errors": ["Against 15 barriers of small molecules on Ru, Rh, Ir and NiAl, derived from measurements (three are those of functionals that match molecular beams, one of them RPBE), the mean absolute error was 0.41 eV (46% of the mean size) in rev-vdW-DF2, 0.50 (55%) in r²SCAN+rVV10, 0.35 (39%) in optB88-vdW and 0.16 (18%) in RPBE. On average rev-vdW-DF2 put the 7 from the gas 0.56 eV (77%) too low, the 5 splittings on the surface 0.29 eV (31%) too low and the 3 recombinations 0.28 eV (22%) too high. In rev-vdW-DF2, 29 differences between them of over 0.2 eV (0.87 on average) were 58% off, and 86% had the right sign. So rev-vdW-DF2 missed our pass mark (0.2 eV and 25%, with differences under 50% off and 85% right in sign). RPBE met it. Trends between faces are barely tested. No measured case had a halogen, a precursor or a large ligand, or was on Mo or a silicide.", "In all 26 whole reactions that were checked against tabulated enthalpies (of metal halides, carbonyls and RuO₄), all four methods put the way from the gaseous precursor to the film too far uphill, by a mean 1.6 to 1.9 eV a molecule (47% to 57% of the mean size). Their spread doesn't show this error, and how it's shared among the steps is unknown.", "That check is of clean faces. Among spectators only two values were checked, water's binding among O on Ru and CO's barrier to burning among O on Rh (with 0.44 of a layer, against the measured 0.5), and the mean absolute error was 0.18 eV (20% of the mean size) in rev-vdW-DF2, 0.33 (37%) in r²SCAN+rVV10, 0.18 (21%) in optB88-vdW and 0.27 (30%) in RPBE. These are too few for a pass.", "A lower arrangement may exist. A fragment that is no step's reactant has seldom had such a start.", "Of 161 random states and tops on covered faces, a search twice as long from another seed found one lower by over 0.1 eV for 29 (18%), by 1.12 eV at most, and only a higher one for 25. It found one for 1 of the 2 that had none.", "In 14 random cases with no spin in the narrower cells, VASP's r²SCAN+rVV10 gave the saddles' heights over their two ends within 0.008 eV of this program's on average (1.0% of their mean size), and 0.04 eV at worst."], "outcome": "Its barrier is unknown, which doesn't show that the step is slow. The search with the potential found no path from these reactants to these products. That may mean that the layer leaves it no room or reacts with it, or only that the search failed.", "notes": ["ScCl3* has no energy on this layer, as no calculation of it there had given one."], "run_times": ["a search for a fragment's layers with the learned potential PET-MAD (80 atoms): 886 s on 16 vCPUs (AMD EPYC).", "anneals by molecular dynamics, and relaxations with a learned potential, and not DFT (74 atoms): 28 s on one shared H100.", "relaxations with a learned potential, and not DFT (74 atoms): 1 s on one shared H100.", "rev-vdW-DF2 relaxation of a slab in our DFT code, 4 runs (74 atoms): 23 to 51 s each on 16 vCPUs (AMD EPYC).", "rev-vdW-DF2 single point on a slab in our DFT code, with a search for lower electronic states (74 atoms): 143 s on 16 vCPUs (AMD EPYC).", "a search for a fragment's poses with the learned potential PET-MAD (68 atoms): 501 s on 16 vCPUs (AMD EPYC).", "a search for a step's saddles with the learned potential PET-MAD, 2 runs (68 to 78 atoms): 467 to 974 s each on 16 vCPUs (AMD EPYC, Intel Xeon).", "a search for a fragment's poses among spectators with the learned potential PET-MAD (78 atoms): 225 s on 16 vCPUs (Intel Xeon)."]}